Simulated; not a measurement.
{"series": "Permittivity and gap: rutile TiO₂ with 2 M for Ti and 2 interstitial H in 8 formula units, in the lowest arrangement found, stress-free", "what_changes": "M", "about": "These values are gathered from the members' own records, and the series may have further members that aren't given here. A pair of members is compared in the methods that have both. The methods disagree on it if two put it in opposite orders, each by more than any stated margin, and it's otherwise too close to tell if one is within that margin. Signs are counted likewise. A percentage is null where the mean size is within the margin. Agreement between methods doesn't show that they're right.", "quantities": [{"quantity": "1000 over the mean static permittivity", "methods_and_checks": ["DFT in VASP at 0 K, in small ordered cells, from structures that the learned potential PET-MAD proposed. Each functional has its own relaxations. A ferroelectric cell's permittivity is that of one frozen domain. So a dopant or strain that makes it more polar can lower it here, and yet raise it at room temperature, by bringing the Curie point nearer. No such permittivity has a check against measurements. Of the checks against measurements that bear on such cells, r²SCAN+rVV10 passed 1 and missed 3, as the members' records say. It missed the check of changes with doping and alloying. A doped cell is one arrangement in one shape of cell, either of which can decide the sign of a change. Undoped rutile TiO₂ is much too soft here. Its permittivity in r²SCAN+rVV10 is about 270 along a and 440 along c, against a measured 90 and 167 at room temperature, and 115 and 251 at 4 K (Samara and Peercy). So it probably turns polar too readily with strain or dopants. In PBEsol even the stress-free crystal distorts, by its vibration at (½, ½, ¼), which the real one doesn't."], "members": [{"member": "Al", "note": "By formal charges, its ions' shifts give a polarisation in µC/cm² of 6.2 in r²SCAN+rVV10, 6.3 in PBEsol and 4.7 in the LDA.", "r²SCAN+rVV10": 19.1, "PBEsol": 16.6, "LDA": 17.4}, {"member": "Ga", "note": "By formal charges, its ions' shifts give a polarisation in µC/cm² of 7.4 in r²SCAN+rVV10, 7.7 in PBEsol and 5.5 in the LDA.", "r²SCAN+rVV10": 16.5, "PBEsol": 14.6, "LDA": 15.5}, {"member": "In", "note": "As the cell repeats, its added In atoms form endless sheets of sites under 4.7 Å apart. By formal charges, its ions' shifts give a polarisation in µC/cm² of 9.1 in r²SCAN+rVV10, 5.3 in PBEsol and 3.8 in the LDA. The rutile cell ends in another form in r²SCAN+rVV10 than in PBEsol and the LDA, so their values are for different structures, in which some distances differ by about 1.6 Å or more, even at one volume. Its own record lists a doubt.", "r²SCAN+rVV10": 24.0, "PBEsol": 14.1, "LDA": 16.2}, {"member": "La", "note": "By formal charges, its ions' shifts give a polarisation in µC/cm² of 16.3 in r²SCAN+rVV10, 11.3 in PBEsol and 18.3 in the LDA. The rutile cell ends in another form in PBEsol than in r²SCAN+rVV10 and the LDA, so their values are for different structures, in which some distances differ by about 1.2 Å or more, even at one volume. Its own record lists a doubt.", "r²SCAN+rVV10": 18.5, "PBEsol": 29.0, "LDA": 24.6}, {"member": "Sc", "note": "As the cell repeats, its added Sc atoms form endless rows of sites under 4.7 Å apart. By formal charges, its ions' shifts give a polarisation in µC/cm² of 9.5 in r²SCAN+rVV10, 9.6 in PBEsol and 6.3 in the LDA.", "r²SCAN+rVV10": 23.8, "PBEsol": 22.4, "LDA": 21.4}, {"member": "Y", "note": "As the cell repeats, its added Y atoms form endless sheets of sites under 4.7 Å apart. By formal charges, its ions' shifts give a polarisation in µC/cm² of 4.9 in r²SCAN+rVV10, 5.1 in PBEsol and 3.5 in the LDA. The rutile cell ends in another form in the LDA than in r²SCAN+rVV10 and PBEsol, so their values are for different structures, in which some distances differ by about 1.5 Å or more, even at one volume. Its own record lists a doubt.", "r²SCAN+rVV10": 21.6, "PBEsol": 20.5, "LDA": 18.0}], "agreement": {"margin": 0.4, "all methods": {"on_each_member's_sign": {"agree": 6, "disagree": 0}, "on_each_pair's_order": {"agree": 7, "disagree": 7, "too_close_to_tell": 1}}, "PBEsol against r²SCAN+rVV10": {"on_each_member's_sign": {"agree": 6, "disagree": 0}, "on_each_pair's_order": {"agree": 7, "disagree": 7, "too_close_to_tell": 1}, "mean_difference": -1.05, "mean_absolute_difference_as_percent_of_the_mean_size": 22.1, "mean_absolute_difference_in_changes_between_members_as_percent_of_their_mean_size": 190.9}, "LDA against r²SCAN+rVV10": {"on_each_member's_sign": {"agree": 6, "disagree": 0}, "on_each_pair's_order": {"agree": 8, "disagree": 6, "too_close_to_tell": 1}, "mean_difference": -1.73, "mean_absolute_difference_as_percent_of_the_mean_size": 18.3, "mean_absolute_difference_in_changes_between_members_as_percent_of_their_mean_size": 139.5}}}, {"quantity": "the permittivity between fields of ±1 MV/cm along the most polarisable axis", "methods_and_checks": ["DFT in VASP at 0 K, in small ordered cells, from structures that the learned potential PET-MAD proposed. Each functional has its own relaxations. Of the checks against measurements that bear on such cells, r²SCAN+rVV10 passed none and missed 1, as the members' records say. A doped cell is one arrangement in one shape of cell, either of which can decide the sign of a change."], "members": [{"member": "Al", "r²SCAN+rVV10": 69.9, "PBEsol": 83.7, "LDA": 74.4}, {"member": "Ga", "r²SCAN+rVV10": 82.9, "PBEsol": 98.0, "LDA": 83.9}, {"member": "In", "note": "As the cell repeats, its added In atoms form endless sheets of sites under 4.7 Å apart. The rutile cell ends in another form in r²SCAN+rVV10 than in PBEsol and the LDA, so their values are for different structures, in which some distances differ by about 1.6 Å or more, even at one volume. Its own record lists a doubt.", "r²SCAN+rVV10": 41.9, "PBEsol": 83.8, "LDA": 71.7}, {"member": "La", "note": "The rutile cell ends in another form in PBEsol than in r²SCAN+rVV10 and the LDA, so their values are for different structures, in which some distances differ by about 1.2 Å or more, even at one volume. Its own record lists a doubt.", "r²SCAN+rVV10": 80.3, "PBEsol": 36.2, "LDA": 51.1}, {"member": "Sc", "note": "As the cell repeats, its added Sc atoms form endless rows of sites under 4.7 Å apart.", "r²SCAN+rVV10": 42.7, "PBEsol": 47.1, "LDA": 46.4}, {"member": "Y", "note": "As the cell repeats, its added Y atoms form endless sheets of sites under 4.7 Å apart. The rutile cell ends in another form in the LDA than in r²SCAN+rVV10 and PBEsol, so their values are for different structures, in which some distances differ by about 1.5 Å or more, even at one volume. Its own record lists a doubt.", "r²SCAN+rVV10": 56.9, "PBEsol": 62.5, "LDA": 65.8}], "agreement": {"margin": 2.5, "all methods": {"on_each_member's_sign": {"agree": 6, "disagree": 0}, "on_each_pair's_order": {"agree": 8, "disagree": 5, "too_close_to_tell": 2}}, "PBEsol against r²SCAN+rVV10": {"on_each_member's_sign": {"agree": 6, "disagree": 0}, "on_each_pair's_order": {"agree": 8, "disagree": 5, "too_close_to_tell": 2}, "mean_difference": 6.12, "mean_absolute_difference_as_percent_of_the_mean_size": 33.3, "mean_absolute_difference_in_changes_between_members_as_percent_of_their_mean_size": 142.2}, "LDA against r²SCAN+rVV10": {"on_each_member's_sign": {"agree": 6, "disagree": 0}, "on_each_pair's_order": {"agree": 10, "disagree": 4, "too_close_to_tell": 1}, "mean_difference": 3.12, "mean_absolute_difference_as_percent_of_the_mean_size": 20.6, "mean_absolute_difference_in_changes_between_members_as_percent_of_their_mean_size": 96.6}}}, {"quantity": "the gap, in eV", "methods_and_checks": ["DFT in VASP at 0 K, in small ordered cells, from structures that the learned potential PET-MAD proposed. Each functional has its own relaxations, but for the hybrids and any G₀W₀, which are on the r²SCAN+rVV10 structures. Of the checks against measurements that bear on such cells, HSE06 passed 1 and missed none, as the members' records say. A doped cell is one arrangement in one shape of cell, either of which can decide the sign of a change."], "members": [{"member": "Al", "r²SCAN+rVV10": 2.78, "PBEsol": 2.42, "LDA": 2.45, "HSE06": 4.03, "dielectric-dependent hybrid": 3.98}, {"member": "Ga", "r²SCAN+rVV10": 2.83, "PBEsol": 2.45, "LDA": 2.47, "HSE06": 4.08, "dielectric-dependent hybrid": 3.97}, {"member": "In", "note": "As the cell repeats, its added In atoms form endless sheets of sites under 4.7 Å apart. The rutile cell ends in another form in r²SCAN+rVV10 than in PBEsol and the LDA, so their values are for different structures, in which some distances differ by about 1.6 Å or more, even at one volume. Its own record lists a doubt.", "r²SCAN+rVV10": 2.61, "PBEsol": 2.29, "LDA": 2.36, "HSE06": 3.84, "dielectric-dependent hybrid": 3.75}, {"member": "La", "note": "The rutile cell ends in another form in PBEsol than in r²SCAN+rVV10 and the LDA, so their values are for different structures, in which some distances differ by about 1.2 Å or more, even at one volume. Its own record lists a doubt.", "r²SCAN+rVV10": 2.98, "PBEsol": 2.84, "LDA": 2.65, "HSE06": 4.18, "dielectric-dependent hybrid": 4.23}, {"member": "Sc", "note": "As the cell repeats, its added Sc atoms form endless rows of sites under 4.7 Å apart.", "r²SCAN+rVV10": 2.95, "PBEsol": 2.59, "LDA": 2.58, "HSE06": 4.15, "dielectric-dependent hybrid": 4.08}, {"member": "Y", "note": "As the cell repeats, its added Y atoms form endless sheets of sites under 4.7 Å apart. The rutile cell ends in another form in the LDA than in r²SCAN+rVV10 and PBEsol, so their values are for different structures, in which some distances differ by about 1.5 Å or more, even at one volume. Its own record lists a doubt.", "r²SCAN+rVV10": 2.84, "PBEsol": 2.45, "LDA": 2.39, "HSE06": 4.08, "dielectric-dependent hybrid": 4.07}], "agreement": {"margin": 0.02, "all methods": {"on_each_member's_sign": {"agree": 6, "disagree": 0}, "on_each_pair's_order": {"agree": 11, "disagree": 2, "too_close_to_tell": 2}}, "PBEsol against r²SCAN+rVV10": {"on_each_member's_sign": {"agree": 6, "disagree": 0}, "on_each_pair's_order": {"agree": 14, "disagree": 0, "too_close_to_tell": 1}, "mean_difference": -0.325, "mean_absolute_difference_as_percent_of_the_mean_size": 11.5, "mean_absolute_difference_in_changes_between_members_as_percent_of_their_mean_size": 60.3}, "LDA against r²SCAN+rVV10": {"on_each_member's_sign": {"agree": 6, "disagree": 0}, "on_each_pair's_order": {"agree": 12, "disagree": 1, "too_close_to_tell": 2}, "mean_difference": -0.348, "mean_absolute_difference_as_percent_of_the_mean_size": 12.3, "mean_absolute_difference_in_changes_between_members_as_percent_of_their_mean_size": 48.5}, "HSE06 against r²SCAN+rVV10": {"on_each_member's_sign": {"agree": 6, "disagree": 0}, "on_each_pair's_order": {"agree": 14, "disagree": 0, "too_close_to_tell": 1}, "mean_difference": 1.23, "mean_absolute_difference_as_percent_of_the_mean_size": 43.4, "mean_absolute_difference_in_changes_between_members_as_percent_of_their_mean_size": 17.3}, "dielectric-dependent hybrid against r²SCAN+rVV10": {"on_each_member's_sign": {"agree": 6, "disagree": 0}, "on_each_pair's_order": {"agree": 12, "disagree": 0, "too_close_to_tell": 3}, "mean_difference": 1.18, "mean_absolute_difference_as_percent_of_the_mean_size": 41.7, "mean_absolute_difference_in_changes_between_members_as_percent_of_their_mean_size": 39.2}}}]}